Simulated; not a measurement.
{"formula": "Mg2PdAu4", "space_group": "I4/mmm", "property": "Bader charges", "method": {"name": "r²SCAN, with Bader's analysis of the density", "program": "our DFT code", "known_error": "In our tests on over 100 crystals, our DFT code's and VASP's mean charges of an element differed by 0.01 e in the median, and by about 0.3 e at most, in perchlorates, where our DFT code's match a calculation with all the electrons."}, "notes": ["A Bader charge is not an oxidation state: in a salt it's usually smaller, and in an alloy it also counts how the atoms share the space.", "Our own script averages the atoms' charges, and gives any maximum of the density on a bond between two like atoms of a non-metal or metalloid to those atoms.", "Electrons between the atoms, as in an electride, count as an atom's unless the density has a maximum there.", "The values leave out spin–orbit coupling."], "structure": {"cell": {"a": 5.56, "c": 8.254}, "sites": [["Mg", "4c", 0, 0.5, 0], ["Pd", "2a", 0, 0, 0], ["Au", "8f", 0.25, 0.25, 0.25]], "relaxed_in": "r²SCAN", "starting_structure": "a calculated one from the Alexandria database"}, "values": {"mean_charges_e": {"Mg": 1.62, "Pd": -0.53, "Au": -0.67}, "mean_basin_volumes_Å3": {"Mg": 6.0, "Pd": 18.9, "Au": 24.2}}, "ground_state": {"method": "r²SCAN", "program": "our DFT code", "energy_above_hull_meV_per_atom": 51, "magnetic_order": "none"}, "run_times": {"this_property": ["Our DFT code, r²SCAN single point with Bader charges (7 atoms, 9×9×9 k-mesh): 17 s on 4 vCPUs (AMD EPYC)."]}}